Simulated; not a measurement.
{"material": "amorphous SiO₂/largely crystalline HfO₂ with an oxide layer of 75% Ga and 25% Ge", "family": "dipole layers between amorphous silica and largely crystalline hafnia", "design": {"dopant": "Ge", "codopant": "Ga", "share": 75}, "added_cations_1e14_per_cm2": {"Ga": 5.44, "Ge": 1.81}, "method": "Learned potentials made this structure. NEP89 quenched the two films, and PET-MAD relaxed them, and then, with every mass set to 25 u, melted the middle of the stack at 5000 K, held it at 3200 K for 4.5 ps, cooled it to 1400 K in 9 ps and then to 100 K, and relaxed it. r²SCAN at 500 eV (PAW, Γ point, dipole correction) then relaxed it for up to 12 steps, towards 0.12 eV/Å. Atoms tagged 0 stayed where the potentials put them, and those tagged 2 moved as one body. The undoped stacks' and crystalline oxides' values were calculated beforehand in the DFT code, with the same PAW files. A threshold shift is the vacuum step of a blank, which is the same stack with a layer of HfO₂, less this stack's.", "check_against_measurements": "This method missed its check: for six elements, differences between mean shifts were 0.32 V off, where 0.25 was allowed and predicting no change gives 0.44. That supports a large change's direction, and not its size. The other quantities are unchecked. No measured shift was compared for Ga. No measured shift was compared for Ge.", "limits": "There is no silicon channel, gate metal or fixed charge, and the layer was put at the interface by hand. The potentials have no explicit long-range electrostatics. PET-MAD's energies favour large dipoles more than r²SCAN's do, so it probably exaggerates differences between layers. The slab's free faces can set its gap. The melt's height is fixed by an assumed volume for each oxide, which the added thickness mostly repeats.", "note": "This is one small glass. Its step scatters from glass to glass by 0.6 to 1.2 V, depending on the layer, so only the mean of many is a prediction. A state's shares are as the DFT code divides it among the atoms, and another division would give other shares.", "zero_of_the_shifts": "The blank only adds HfO₂ to HfO₂, which should shift nothing, yet its vacuum step lies 0.26 ± 0.05 V from that of the stack with no layer, for an unknown cause. So the zero of these shifts is unsure by about that much, and those from the blank were mostly more negative than the measured ones.", "threshold_shift_of_all_cells_V": {"mean": 0.175, "standard_error": 0.072, "cells": 128, "mean_from_the_stack_with_no_layer": 0.44}, "r2SCAN": {"vacuum_step_hafnia_less_silica_eV": -1.464, "slab_gap_eV": 3.85, "highest_filled_state_shares": {"O": 0.94, "Si": 0.01, "Hf": 0.01, "Ga": 0.05, "Ge": 0.0}, "lowest_empty_state_shares": {"O": 0.59, "Si": 0.02, "Hf": 0.13, "Ga": 0.16, "Ge": 0.1}, "threshold_shift_V": -0.365, "largest_force_left_eV_per_angstrom": 0.064, "dopants": {"Ga": {"effective_coordination_number": 3.89, "oxygen_bond_angstrom": 1.848, "share_of_its_oxygens_on_Si": 0.2, "share_of_its_oxygens_on_Hf": 0.55}, "Ge": {"effective_coordination_number": 3.92, "oxygen_bond_angstrom": 1.766, "share_of_its_oxygens_on_Si": 0.25, "share_of_its_oxygens_on_Hf": 0.25}}, "Si_O_Si_bridges": 44, "oxygens_on_one_Si": 8, "O_O_bonds": 0}, "structure_from_the_learned_potentials": {"cell_angstrom": [10.5, 10.5, 29.0], "elements": "O O Si O O Si O O O O Si Si O Si O O Si Si Si O Si O O O Si Si O O O O Si Si O O O O Si O O O O O Si O Si Si O Si O O O O Si O O O O O O O O Si O Si Si Si O O Si O O O O O Hf O O O O O O Hf Hf Hf Hf O Hf Hf O O O O O O O Hf O Hf O O O O O O Hf O Hf Hf O O Hf O Hf O O O O O Hf Hf Hf O O Hf O O O Hf O O O Hf Hf O O Hf O O O O Hf Hf O O O Ga O O O O O O O O O Ge O O Ga Ga Ge Ga Ga Ga O", "tags": "100111001101111001110010100101000110100000010100001100010110011111110101211221212111122111112222212112211222112221221111111122221112212212112222111111111111111111111", "positions_angstrom": [[1.023, 5.399, 12.218], [4.109, 6.675, 7.568], [1.584, 4.051, 8.091], [8.97, 9.52, 12.228], [6.823, 5.917, 11.506], [1.394, 4.167, 11.252], [2.352, 7.379, 5.814], [8.678, 5.124, 7.708], [3.53, 2.065, 10.149], [8.708, 3.459, 9.775], [1.629, 8.667, 6.535], [8.204, 5.818, 12.376], [0.585, 8.351, 12.917], [1.64, 8.836, 9.736], [6.516, 10.44, 12.318], [1.655, 8.47, 8.161], [7.398, 9.168, 8.624], [3.737, 7.285, 11.646], [7.925, 0.02, 11.507], [4.575, 9.592, 15.744], [3.836, 0.393, 6.392], [2.869, 3.189, 7.623], [3.224, 6.883, 13.136], [0.127, 3.354, 7.926], [3.495, 10.21, 14.748], [7.943, 5.652, 6.344], [7.91, 9.407, 5.524], [0.147, 8.66, 10.323], [6.96, 10.434, 7.704], [2.646, 7.984, 10.68], [5.672, 6.67, 7.987], [6.789, 10.482, 6.083], [5.194, 10.15, 5.842], [2.128, 10.389, 9.772], [5.048, 8.228, 11.87], [5.534, 3.272, 6.749], [9.968, 8.303, 11.758], [0.074, 8.82, 6.047], [6.182, 8.06, 8.683], [6.534, 6.389, 6.656], [7.602, 4.289, 5.471], [2.514, 9.981, 6.141], [3.943, 3.288, 6.393], [4.652, 10.355, 10.522], [9.007, 8.393, 6.25], [5.046, 9.832, 12.01], [3.984, 0.674, 7.998], [2.973, 6.073, 6.562], [8.116, 2.613, 7.374], [3.692, 1.853, 5.639], [0.256, 2.983, 11.372], [1.653, 4.448, 9.679], [9.042, 3.619, 8.222], [3.614, 4.779, 5.739], [7.008, 1.477, 5.438], [4.268, 5.997, 10.851], [8.846, 6.849, 5.697], [2.839, 3.734, 11.884], [8.59, 4.233, 12.235], [8.65, 8.45, 7.848], [5.913, 5.393, 8.955], [3.574, 0.577, 9.558], [8.488, 1.555, 11.561], [9.129, 3.039, 11.278], [4.123, 2.922, 11.354], [5.685, 5.28, 10.563], [9.179, 6.895, 11.626], [5.431, 3.711, 10.85], [7.038, 2.917, 6.208], [7.732, 9.846, 10.039], [1.665, 5.462, 7.313], [4.619, 2.219, 12.763], [0.442, 5.893, 23.555], [8.186, 6.298, 13.95], [7.978, 4.088, 19.296], [8.082, 7.634, 21.546], [5.362, 0.639, 21.742], [10.376, 3.946, 14.332], [8.127, 2.382, 23.501], [3.861, 6.713, 15.963], [0.437, 2.393, 23.56], [2.882, 2.494, 16.617], [4.359, 0.644, 19.405], [8.674, 10.438, 16.096], [2.918, 4.118, 19.432], [0.435, 9.396, 23.562], [6.834, 4.134, 23.128], [5.984, 9.04, 17.011], [3.586, 9.399, 19.944], [2.015, 8.053, 17.639], [10.115, 0.548, 14.639], [7.36, 8.992, 15.345], [8.082, 4.132, 21.543], [8.127, 9.379, 23.507], [5.362, 4.139, 21.738], [1.584, 7.644, 23.132], [0.112, 0.641, 21.744], [8.306, 7.555, 19.293], [2.832, 7.65, 21.546], [6.57, 6.986, 16.642], [9.29, 6.789, 17.552], [8.082, 0.631, 21.548], [5.362, 7.642, 21.74], [4.765, 7.79, 18.223], [6.746, 2.492, 16.697], [0.11, 7.644, 21.746], [4.246, 2.39, 22.027], [6.833, 7.634, 23.131], [9.304, 2.319, 19.898], [6.771, 0.499, 16.781], [1.582, 0.644, 23.136], [8.132, 5.878, 23.501], [9.498, 2.388, 22.03], [4.233, 2.559, 19.974], [5.686, 2.387, 23.555], [2.878, 9.395, 23.506], [5.019, 2.611, 15.642], [1.664, 5.769, 19.023], [5.413, 5.82, 17.887], [3.044, 7.588, 19.292], [8.37, 7.276, 15.672], [6.825, 4.378, 17.459], [2.955, 4.128, 14.704], [8.059, 0.446, 19.314], [2.833, 4.142, 21.542], [2.883, 5.894, 23.496], [2.88, 2.397, 23.504], [9.5, 5.888, 22.029], [9.844, 8.719, 15.668], [3.735, 1.07, 17.649], [4.132, 5.861, 19.787], [9.496, 9.391, 22.033], [6.831, 0.634, 23.133], [6.098, 10.248, 19.153], [5.689, 5.888, 23.552], [4.25, 5.891, 22.024], [7.926, 9.033, 17.892], [0.112, 4.139, 21.744], [9.599, 4.039, 18.022], [9.397, 5.876, 19.918], [1.587, 4.141, 23.13], [4.245, 9.391, 22.031], [5.684, 9.387, 23.559], [2.833, 0.648, 21.549], [3.962, 10.134, 13.194], [10.462, 2.344, 18.25], [5.413, 4.774, 13.906], [7.059, 2.302, 18.77], [3.895, 4.215, 17.643], [9.164, 9.315, 19.989], [2.885, 1.17, 15.045], [9.466, 0.756, 17.828], [0.857, 2.355, 16.5], [6.877, 6.018, 19.332], [2.193, 9.115, 15.021], [2.28, 7.539, 16.009], [1.132, 6.406, 15.345], [8.405, 2.121, 15.682], [10.188, 2.382, 15.067], [0.426, 9.411, 14.333], [4.485, 3.294, 14.117], [4.099, 5.917, 14.356], [1.189, 5.096, 14.016], [10.488, 5.646, 18.352], [1.712, 2.746, 18.736]]}, "structure_after_r2SCAN": {"cell_angstrom": [10.5, 10.5, 29.0], "elements": "O O Si O O Si O O O O Si Si O Si O O Si Si Si O Si O O O Si Si O O O O Si Si O O O O Si O O O O O Si O Si Si O Si O O O O Si O O O O O O O O Si O Si Si Si O O Si O O O O O Hf O O O O O O Hf Hf Hf Hf O Hf Hf O O O O O O O Hf O Hf O O O O O O Hf O Hf Hf O O Hf O Hf O O O O O Hf Hf Hf O O Hf O O O Hf O O O Hf Hf O O Hf O O O O Hf Hf O O O Ga O O O O O O O O O Ge O O Ga Ga Ge Ga Ga Ga O", "tags": "100111001101111001110010100101000110100000010100001100010110011111110101211221212111122111112222212112211222112221221111111122221112212212112222111111111111111111111", "positions_angstrom": [[1.025, 5.324, 12.208], [4.109, 6.675, 7.568], [1.584, 4.051, 8.091], [8.975, 9.41, 12.216], [6.808, 5.822, 11.506], [1.412, 4.108, 11.234], [2.352, 7.379, 5.814], [8.678, 5.124, 7.708], [3.499, 2.018, 10.126], [8.712, 3.408, 9.768], [1.629, 8.667, 6.535], [8.217, 5.717, 12.318], [0.578, 8.185, 12.869], [1.642, 8.797, 9.736], [6.535, 10.366, 12.303], [1.655, 8.47, 8.161], [7.398, 9.168, 8.624], [3.748, 7.225, 11.606], [7.956, -0.052, 11.512], [4.587, 9.445, 15.644], [3.836, 0.393, 6.392], [2.869, 3.189, 7.623], [3.254, 6.834, 13.102], [0.127, 3.354, 7.926], [3.498, 10.066, 14.661], [7.943, 5.652, 6.344], [7.91, 9.407, 5.524], [0.145, 8.608, 10.3], [6.96, 10.434, 7.704], [2.649, 7.917, 10.648], [5.672, 6.67, 7.987], [6.789, 10.482, 6.083], [5.194, 10.15, 5.842], [2.141, 10.343, 9.806], [5.081, 8.151, 11.78], [5.534, 3.272, 6.749], [9.963, 8.192, 11.713], [0.074, 8.82, 6.047], [6.182, 8.06, 8.683], [6.534, 6.389, 6.656], [7.602, 4.289, 5.471], [2.514, 9.981, 6.141], [3.943, 3.288, 6.393], [4.694, 10.319, 10.476], [9.007, 8.393, 6.25], [5.075, 9.753, 11.949], [3.984, 0.674, 7.998], [2.973, 6.073, 6.562], [8.116, 2.613, 7.374], [3.692, 1.853, 5.639], [0.288, 2.907, 11.325], [1.672, 4.436, 9.676], [9.042, 3.619, 8.222], [3.614, 4.779, 5.739], [7.008, 1.477, 5.438], [4.252, 5.91, 10.842], [8.846, 6.849, 5.697], [2.855, 3.672, 11.871], [8.606, 4.138, 12.21], [8.65, 8.45, 7.848], [5.913, 5.393, 8.955], [3.578, 0.531, 9.55], [8.534, 1.474, 11.56], [9.161, 2.958, 11.253], [4.126, 2.856, 11.317], [5.674, 5.214, 10.546], [9.165, 6.796, 11.535], [5.429, 3.64, 10.798], [7.038, 2.917, 6.208], [7.762, 9.82, 10.034], [1.665, 5.462, 7.313], [4.628, 2.109, 12.694], [0.449, 5.686, 23.442], [8.223, 6.18, 13.885], [8.006, 3.903, 19.179], [8.089, 7.427, 21.433], [5.369, 0.432, 21.628], [10.384, 3.806, 14.288], [8.134, 2.175, 23.387], [3.865, 6.564, 15.893], [0.444, 2.186, 23.447], [2.892, 2.313, 16.531], [4.348, 0.45, 19.3], [8.68, 10.283, 15.973], [2.944, 3.925, 19.322], [0.442, 9.189, 23.448], [6.842, 3.927, 23.014], [5.989, 8.862, 16.904], [3.611, 9.195, 19.844], [2.026, 7.914, 17.565], [10.128, 0.402, 14.532], [7.365, 8.826, 15.256], [8.089, 3.924, 21.429], [8.134, 9.172, 23.393], [5.368, 3.932, 21.624], [1.591, 7.437, 23.019], [0.119, 0.434, 21.631], [8.326, 7.361, 19.185], [2.839, 7.443, 21.432], [6.584, 6.806, 16.55], [9.317, 6.61, 17.459], [8.089, 0.424, 21.435], [5.368, 7.435, 21.626], [4.789, 7.603, 18.134], [6.759, 2.312, 16.594], [0.117, 7.436, 21.632], [4.253, 2.182, 21.914], [6.84, 7.427, 23.017], [9.333, 2.113, 19.785], [6.795, 0.326, 16.693], [1.589, 0.437, 23.022], [8.139, 5.671, 23.388], [9.505, 2.181, 21.916], [4.248, 2.361, 19.865], [5.692, 2.18, 23.442], [2.885, 9.188, 23.392], [5.02, 2.444, 15.561], [1.689, 5.571, 18.898], [5.443, 5.636, 17.794], [3.07, 7.401, 19.189], [8.391, 7.128, 15.604], [6.848, 4.192, 17.363], [2.959, 3.997, 14.651], [8.068, 0.243, 19.199], [2.84, 3.935, 21.428], [2.89, 5.687, 23.383], [2.887, 2.19, 23.39], [9.507, 5.681, 21.915], [9.856, 8.577, 15.597], [3.721, 0.867, 17.546], [4.153, 5.665, 19.685], [9.503, 9.184, 21.919], [6.838, 0.427, 23.019], [6.096, 10.078, 19.029], [5.696, 5.68, 23.438], [4.257, 5.684, 21.91], [7.921, 8.828, 17.797], [0.119, 3.932, 21.63], [9.629, 3.84, 17.913], [9.428, 5.674, 19.804], [1.594, 3.934, 23.017], [4.252, 9.184, 21.917], [5.692, 9.18, 23.445], [2.84, 0.441, 21.435], [3.959, 10.012, 13.108], [10.482, 2.137, 18.151], [5.418, 4.639, 13.856], [7.096, 2.118, 18.658], [3.928, 4.016, 17.546], [9.182, 9.117, 19.877], [2.888, 1.026, 14.941], [9.479, 0.56, 17.718], [0.872, 2.168, 16.408], [6.906, 5.825, 19.236], [2.204, 8.973, 14.948], [2.293, 7.402, 15.938], [1.134, 6.265, 15.306], [8.411, 1.964, 15.576], [10.202, 2.224, 14.983], [0.438, 9.266, 14.265], [4.481, 3.167, 14.059], [4.104, 5.791, 14.274], [1.193, 4.956, 13.988], [10.516, 5.448, 18.232], [1.725, 2.559, 18.649]]}, "run_times": ["melt and quench of 2 cells with the learned potential PET-MAD, 64 runs (165 atoms): 2,608 to 5,691 s each on 4 vCPUs (AMD EPYC, Intel Xeon).", "r²SCAN relaxation, 128 runs (165 atoms): 103 to 816 s each on 16 vCPUs (AMD EPYC, Intel Xeon).", "HSE06 single point, 4 runs (165 atoms): 396 to 759 s each on 16 vCPUs (AMD EPYC)."]}